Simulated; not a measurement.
{"formula": "Zr5Sn3B", "space_group": "P6_3/mcm", "property": "Bader charges", "method": {"name": "r²SCAN, with Bader's analysis of the density", "program": "our DFT code", "known_error": "In our tests on over 100 crystals, our DFT code's and VASP's mean charges of an element differed by 0.01 e in the median, and by about 0.3 e at most, in perchlorates, where our DFT code's match a calculation with all the electrons."}, "notes": ["Sites are numbered by element in the order of the structure's list, and are given only where an element's atoms differ by 0.05 e or more.", "A Bader charge is not an oxidation state: in a salt it's usually smaller, and in an alloy it also counts how the atoms share the space.", "Our own script averages the atoms' charges, and gives any maximum of the density on a bond between two like atoms of a non-metal or metalloid to those atoms.", "Electrons between the atoms, as in an electride, count as an atom's unless the density has a maximum there.", "The values leave out spin–orbit coupling."], "values": {"mean_charges_e": {"Zr": 1.29, "Sn": -1.55, "B": -1.79}, "charges_of_unlike_sites_e": {"Zr1": 1.04, "Zr2": 1.46}, "mean_basin_volumes_Å3": {"Zr": 16.0, "Sn": 29.5, "B": 15.7}}, "structure": {"cell": {"a": 8.552, "c": 5.829}, "sites": [["Zr", "4d", "1/3", "2/3", 0], ["Zr", "6g", 0.2295, 0, 0.25], ["Sn", "6g", 0.6013, 0, 0.25], ["B", "2b", 0, 0, 0]], "relaxed_in": "r²SCAN", "starting_structure": "a calculated one from the Materials Project"}, "ground_state": {"method": "r²SCAN", "program": "our DFT code", "energy_above_hull_meV_per_atom": 0, "magnetic_order": "none"}, "run_times": {"this_property": ["Our DFT code, r²SCAN single point with Bader charges (18 atoms, 324 k-points): 15 s on 16 vCPUs (AMD EPYC)."]}}